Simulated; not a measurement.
{"formula": "Ca3Te2Se", "space_group": "Immm", "property": "relaxed structure and formation energy", "method": {"name": "r²SCAN+rVV10", "program": "dft", "known_error": "On compounds with a large volume per atom in our tests, it missed measured formation enthalpies by 0.06 eV per atom and volumes by 1.7% on average. Its competing phases and elements may have used any of our builds. Put on one zero, their energies agreed within 0.13 meV per atom in nine of ten, but about one magnetic run in fifty ended in another state."}, "notes": ["A learned potential took the relaxation's first steps, and DFT finished it. No distortion of lower symmetry was looked for, except any that an order of spins or orbitals brings, so the crystal may be unstable against one.", "The values with spin–orbit coupling rest on a further run, with no atom moved. All the others leave it out.", "The hull is built from a list of measured and predicted phases of these elements, in the same method. Most of those were relaxed by a learned potential and then loosely by DFT, which in a few left the potential's cell as it was.", "A label such as Ca1 counts that element's sites, in the structure's order.", "The formation energy is relative to fcc Ca, trigonal Te and trigonal Se.", "Our list of phases has no other structure of this formula, so none was compared.", "The gap in r²SCAN+rVV10 is typically 20 to 30% too narrow, by our tests.", "With spin–orbit coupling a gap in r²SCAN+rVV10 is usually too narrow, so it needn't be nearer the real one than the gap without."], "structure": {"cell": {"a": 4.372, "b": 6.224, "c": 13.181}, "sites": [["Ca", "2a", 0, 0, 0], ["Ca", "4i", 0, 0, 0.345], ["Te", "4j", 0.5, 0, 0.1692], ["Se", "2d", 0.5, 0, 0.5]], "relaxed_in": "r²SCAN+rVV10", "before_relaxation": {"source": "a calculated one from the Alexandria database", "space_group": "Immm", "cell": {"a": 4.405, "b": 6.274, "c": 13.292}, "sites": [["Ca", "2a", 0, 0, 0], ["Ca", "4i", 0, 0, 0.345], ["Te", "4j", 0.5, 0, 0.1692], ["Se", "2d", 0.5, 0, 0.5]]}}, "values": {"formation_energy_eV_per_atom": -2.041, "energy_above_hull_meV_per_atom": 23, "cohesive_energy_eV_per_atom": 4.43, "band_gap_eV": 1.89, "gap_is_direct": false, "least_direct_gap_eV": 2.52, "density_g_per_cm3": 4.21, "volume_Å3_per_atom": 29.89, "magnetic_order": "none", "formation_energy_with_spin_orbit_eV_per_atom": -2.034, "band_gap_with_spin_orbit_eV": 1.69, "least_direct_gap_with_spin_orbit_eV": 2.37, "dimensions_of_bonding": 3, "is_polar": false, "nearest_neighbours_Å": {"Ca–Se": 2.99, "Ca–Te": 3.12}, "neighbours": {"Ca1": "2 Se at 3.11 Å and 4 Te at 3.12 Å [CaSe₂Te₄ octahedron]", "Ca2": "2 Se at 2.99 Å and 4 Te (2 at 3.12 and 2 at 3.19 Å) [CaSe₂Te₄ octahedron, angles 87 to 94°]", "Te": "6 Ca (4 at 3.12 and 2 at 3.19 Å)", "Se": "6 Ca (4 at 2.99 and 2 at 3.11 Å)"}, "lowest_mixture_of_other_formulas": [{"formula": "CaTe", "space_group": "Fm-3m", "share_of_atoms": 0.667, "formation_energy_eV_per_atom": -1.927, "structure_is_from": "the Materials Project"}, {"formula": "CaSe", "space_group": "Fm-3m", "share_of_atoms": 0.333, "formation_energy_eV_per_atom": -2.337, "structure_is_from": "the Materials Project"}], "energy_above_that_mixture_meV_per_atom": 23}, "notes_on_the_results": {"notes": ["Through its 4 Te and 2 Se, each Ca shares edges with 12 Ca, and corners with 6 Ca (Ca–Se/Te–Ca 173 to 180°).", "No moments survive from a start with parallel spins.", "The band gap is indirect, from Γ to the zone-boundary point k = (0.5, 0, 0.5). The least direct gap lies at the zone-boundary point k = (0, 0, 1). Here k is in the reciprocal axes of the conventional cell."]}, "run_times": {"relaxation_and_ground_state": ["The learned potential PET-MAD, first guess at the structure, which DFT may not use (6 atoms): 9 s on 4 vCPUs (AMD EPYC).", "r²SCAN+rVV10 single point, 3 runs (6 atoms): from 7 s (48 k-points) to 12 s (192 k-points) on 4 vCPUs (AMD EPYC), summing to 28 s.", "r²SCAN+rVV10 relaxation (6 atoms, 48 k-points, 5 steps): 10 s on 4 vCPUs (AMD EPYC).", "r²SCAN+rVV10 single point with band energies, 2 runs (6 atoms, 48 k-points): 8 s (bands at 24 k-points) and 13 s (bands at 78 k-points) on 4 vCPUs (AMD EPYC).", "r²SCAN+rVV10+SOC single point with band energies (6 atoms, 48 k-points, bands at 10 k-points): 16 s on 4 vCPUs (AMD EPYC).", "r²SCAN+rVV10+SOC single point with band energies (6 atoms, 48 k-points, with a search for the band edges over many further k-points): 16 s on 16 vCPUs (AMD EPYC).", "Together these used 9.9 vCPU-minutes."]}}